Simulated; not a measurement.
{"title": "The residual resistivity of NiSi2 (fluorite) with Si on sites of Ni, 2.9 for each 100 of all its sites, which is 9% of its Ni sites", "composition, at.%": {"Ni": 30.4, "Si": 69.6}, "the perfect crystal": "NiSi2 (fluorite), Fm-3m (225)", "series": ["The residual resistivity of NiSi2 (fluorite) with Si on sites of Ni", "The residual resistivity of NiSi2 (fluorite) with defects, about 3 for each 100 of all the crystal's sites", "The residual resistivity of silicides with Si on sites of the other element, about 3 for each 100 of all the crystal's sites"], "method": "The Kubo–Greenwood formula, summed by our own script on the levels and velocities of plane-wave PAW DFT in VASP 6.6.1, in r²SCAN, PBEsol and LDA, all on structures that PBEsol relaxed at 400 eV on 2×2×2 k-points. Each method has one self-consistent run on each cell, on 8 other inequivalent k-points, at 400 eV, with a Gaussian smearing of 0.1 eV and the PBE PAW datasets Si and Ni. These cells have no spin, since PBEsol, begun with parallel moments, had kept none over 0.15 μB by the end of its relaxation, though its iterations can lose weak ones. A periodic cell conducts perfectly by itself, so each one's conductivity, as a mean over directions, was summed with an added scattering rate η of 0.1 to 0.5 eV (a Lorentzian's half width), and fitted to 1/(ρ + aη) + cη. The result is the cells' mean ρ, and the extrapolation is our own. The atoms are at rest, so it leaves out phonons, as well as grain boundaries, surfaces, spin–orbit coupling and localisation beyond the cell.", "structures found by": "Three supercells of different shapes each had 69 Ni and 138 Si sites. In each, 6 random Ni atoms were replaced by Si. Each cell was shaken and relaxed on the learned potential PET-MAD, and PBEsol then relaxed its atoms and its cell. The disorder is frozen in, and wasn't annealed. We didn't calculate whether the crystal would hold so much, or would hold it in this form, so a real film may instead have other defects, clusters or a second phase.", "our tests": "We compared about 680 of our results with about 3 defects for each 100 sites, in PBEsol, with the dilute limit by another method and program, which they needn't match exactly. In hosts with ample carriers, about 530 defects with no spin gave a median of 0.99 times that limit, with four fifths between 0.78 and 1.22 times, and all between 0.3 and 2.5. Another 70 weak scatterers, whose limit is under 5 µΩ·cm, gave 0.8 to 2.3 times, and 34 that were run with spin 0.2 to 1.9. In semimetals and other hosts with few carriers, 46 gave 0.1 to 3.3 times. That leaves out the cases that we call unresolved and ten whose guests lay in another place, and no larger amount was compared. The functionals share these errors, so their spread is no bound on them.", "lab check": "This method narrowly passed its lab check on crystals. r²SCAN (or PBEsol, for three with moments) was off by a factor of 1.32 on average, where our limit for passing is 1.35, against the measured residual resistivities of 21 crystals with 2 to 26% of vacancies or solutes. It gave 0.6 to 1.3 times the measured value, but 3.5 times for one nitride whose perfect crystal is unstable. It put in the right order all ten pairs that differ only in amount, and whose measured values differ by over 20%. None had interstitials or exchanged atoms, and none was of NiAl, TiN, Ru, Mo, Rh or Ir.", "results": {"r²SCAN": {"the residual resistivity, in µΩ·cm": 46.8, "the same from each cell alone, µΩ·cm": [47.1, 48.4, 45.0], "the same from η of 0.2 to 0.6 eV, µΩ·cm": 53.0, "the same for the perfect crystal, which should give zero, µΩ·cm": 1.5, "states at the Fermi level, per eV and atom": 0.28, "the perfect crystal's states there": 0.26}, "PBEsol": {"the residual resistivity, in µΩ·cm": 40.3, "the same from each cell alone, µΩ·cm": [38.0, 41.1, 41.7], "the same from η of 0.2 to 0.6 eV, µΩ·cm": 45.4, "the same for the perfect crystal, which should give zero, µΩ·cm": 0.9, "states at the Fermi level, per eV and atom": 0.32, "the perfect crystal's states there": 0.31}, "LDA": {"the residual resistivity, in µΩ·cm": 39.1, "the same from each cell alone, µΩ·cm": [36.8, 39.5, 41.2], "the same from η of 0.2 to 0.6 eV, µΩ·cm": 44.1, "the same for the perfect crystal, which should give zero, µΩ·cm": 0.8, "states at the Fermi level, per eV and atom": 0.32, "the perfect crystal's states there": 0.31}}, "the methods' range, as % of their mean": 18, "the resistivity over the number of defects for each 100 of all the sites, µΩ·cm": {"r²SCAN": 16, "PBEsol": 14, "LDA": 13}, "each element's rough share of the states at the Fermi level within the atoms' spheres, in r²SCAN, %": {"Ni": 62, "Si": 38}, "the relaxed cells, in PBEsol": {"density, g/cm³": 4.66, "the perfect crystal's density, g/cm³": 4.87, "swelling over the perfect crystal with as many sites, % by volume (unsure by 0.5 points or more)": 2.2, "the largest principal strain of any cell against the perfect crystal, at equal volumes, % (unsure by up to 2 points)": 1.5, "rms move of the atoms from their sites, Å": 0.1, "shortest and typical distance from an atom of the first element to the nearest of the second, Å": {"Ni–Ni": [3.68, 3.78], "Ni–Si": [2.27, 2.32], "Si–Si": [2.41, 2.62]}}, "the first cell": {"vectors, Å": [[5.327, -8.143, 8.13], [-10.87, -8.144, -2.567], [8.248, -8.051, -10.924]], "atoms, Å": [["Si", -0.02, -16.25, -10.78], ["Si", 1.34, -14.81, -9.37], ["Si", 4.09, -12.21, -6.79], ["Si", 4.09, -12.15, -9.5], ["Si", 6.78, -9.5, -6.78], ["Si", 6.79, -9.47, -9.49], ["Si", -1.46, -14.89, -9.3], ["Si", 1.28, -17.6, -6.67], ["Si", 4.0, -14.87, -3.98], ["Si", 4.02, -14.81, -6.83], ["Si", 6.79, -12.2, -4.09], ["Si", 6.79, -12.2, -6.82], ["Si", -1.41, -17.62, -6.65], ["Si", -1.47, -17.63, -9.3], ["Si", 1.29, -14.9, -6.67], ["Si", 3.97, -17.64, -3.97], ["Si", 6.77, -14.9, -1.35], ["Si", 5.42, -16.25, -5.45], ["Si", 6.83, -14.83, -4.04], ["Si", 9.44, -12.18, -1.36], ["Si", 9.46, -12.17, -4.09], ["Si", 1.3, -17.61, -3.98], ["Si", 6.73, -17.62, -1.35], ["Si", 4.13, -6.75, -6.8], ["Si", 9.43, -14.92, -1.34], ["Si", 1.28, -20.3, -1.25], ["Si", 1.26, -20.32, -3.96], ["Si", 4.01, -17.61, -1.3], ["Si", -1.35, -12.17, -9.41], ["Si", 1.42, -9.46, -6.77], ["Si", -1.4, -14.9, -6.66], ["Si", 1.4, -12.15, -4.05], ["Si", 1.36, -12.17, -6.75], ["Si", 4.12, -9.48, -4.08], ["Si", 4.11, -9.5, -6.79], ["Si", -4.09, -14.86, -6.63], ["Si", -4.09, -14.89, -9.37], ["Si", -1.36, -12.16, -6.68], ["Si", 1.35, -14.89, -4.03], ["Si", 4.1, -12.16, -1.34], ["Si", 4.09, -12.19, -4.06], ["Si", 6.78, -9.44, -1.38], ["Si", 6.74, -9.48, -4.06], ["Si", -1.36, -14.87, -3.98], ["Si", 1.32, -17.6, -1.3], ["Si", 4.09, -14.86, 1.34], ["Si", 4.06, -14.88, -1.33], ["Si", 6.8, -12.13, 1.32], ["Si", 6.77, -12.17, -1.35], ["Si", -1.38, -17.57, -1.28], ["Si", -1.41, -17.61, -3.97], ["Si", 1.37, -14.84, -1.32], ["Si", 6.78, -14.9, 1.33], ["Si", -6.72, -12.14, -6.67], ["Si", 9.46, -12.15, 1.31], ["Si", -3.99, -9.42, -6.72], ["Si", -4.03, -12.16, -6.69], ["Si", -1.27, -9.43, -4.07], ["Si", -1.29, -9.44, -6.76], ["Si", 1.49, -6.72, -4.12], ["Si", -1.31, -12.13, -4.03], ["Si", 1.45, -9.44, -1.37], ["Si", 1.46, -9.47, -4.1], ["Si", 4.11, -6.7, -1.38], ["Si", 4.12, -6.72, -4.1], ["Si", -4.03, -12.13, -3.97], ["Si", -1.31, -14.85, -1.36], ["Si", 1.38, -12.15, 1.37], ["Si", 1.41, -12.16, -1.36], ["Si", 4.09, -9.42, 1.33], ["Si", 4.1, -9.43, -1.36], ["Si", -4.06, -14.86, -1.3], ["Si", -4.08, -14.86, -3.96], ["Si", -1.28, -12.13, -1.37], ["Si", 1.37, -14.84, 1.37], ["Si", 4.12, -12.11, 3.97], ["Si", 4.1, -12.13, 1.34], ["Si", 6.71, -9.5, 4.0], ["Si", 6.79, -9.41, 1.32], ["Si", -1.32, -14.82, 1.31], ["Si", 1.45, -3.98, -4.09], ["Si", -6.72, -9.56, -3.91], ["Si", -1.29, -17.59, 1.37], ["Si", -4.05, -6.79, -4.11], ["Si", -3.97, -9.41, -4.05], ["Si", -1.19, -6.82, -1.39], ["Si", -1.17, -6.73, -4.13], ["Si", 1.4, -4.04, -1.37], ["Si", -4.03, -12.1, -1.33], ["Si", -1.3, -9.58, 1.41], ["Si", -1.17, -9.44, -1.42], ["Si", 1.39, -6.76, 1.33], ["Si", 1.45, -6.7, -1.4], ["Si", -6.8, -12.2, -1.23], ["Si", -6.75, -12.14, -3.96], ["Si", -4.11, -9.51, -1.36], ["Si", -1.34, -12.14, 1.35], ["Si", 1.31, -9.49, 4.09], ["Si", 1.42, -9.42, 1.31], ["Si", 3.97, -6.84, 4.03], ["Si", 4.1, -6.69, 1.32], ["Si", -4.04, -12.17, 1.3], ["Si", -2.75, -16.24, 2.82], ["Si", -1.36, -14.78, 4.17], ["Si", -4.24, -4.07, -1.22], ["Si", 1.28, -12.06, 4.02], ["Si", 3.92, -9.53, 6.82], ["Si", 4.05, -9.42, 4.07], ["Si", -4.29, -15.01, 4.33], ["Si", -4.02, -14.77, 1.3], ["Si", -1.47, -12.22, 4.13], ["Si", -9.56, -9.5, -3.81], ["Si", -6.81, -6.8, -1.33], ["Si", -6.73, -9.47, -1.34], ["Si", 3.96, -14.89, -9.42], ["Si", -4.19, -6.69, -1.25], ["Si", -1.44, -4.12, 1.37], ["Si", -2.67, -5.35, -2.71], ["Si", -1.28, -3.96, -1.29], ["Si", -9.64, -9.64, -1.21], ["Si", -4.22, -9.49, 1.53], ["Si", 6.88, -14.85, -6.9], ["Si", -2.72, -8.14, 0.07], ["Si", -1.29, -6.71, 1.39], ["Si", 9.52, -12.18, -6.82], ["Si", 1.35, -4.06, 1.37], ["Si", 1.37, -17.66, -9.38], ["Si", -5.55, -13.53, 2.84], ["Si", 4.12, -20.19, -6.71], ["Si", 6.76, -17.68, -4.0], ["Si", -1.34, -9.51, 4.01], ["Si", 9.46, -14.91, -4.08], ["Si", 1.32, -6.77, 4.08], ["Si", 1.2, -20.32, -6.59], ["Si", -6.89, -12.1, 1.42], ["Si", 3.97, -17.68, -6.79], ["Si", 6.71, -20.27, -4.06], ["Si", 4.11, -9.5, -9.49], ["Si", 9.49, -17.56, -4.12], ["Si", 12.1, -14.91, -1.33], ["Si", 12.12, -14.87, -4.0], ["Si", 3.99, -20.33, -3.99], ["Si", -1.37, -14.78, -12.15], ["Si", 1.32, -12.19, -9.4], ["Ni", 2.66, -13.49, -10.78], ["Ni", 5.47, -10.8, -10.88], ["Ni", -0.06, -18.97, -8.01], ["Ni", 2.61, -16.24, -8.02], ["Ni", 5.44, -13.53, -8.22], ["Ni", 8.13, -10.87, -8.17], ["Ni", 2.63, -18.99, -5.33], ["Ni", 8.18, -13.53, -5.46], ["Ni", 5.34, -18.99, -2.64], ["Ni", 8.12, -16.28, -2.7], ["Ni", 10.73, -13.56, -2.67], ["Ni", -2.74, -13.51, -10.73], ["Ni", -2.82, -16.26, -7.94], ["Ni", -0.06, -13.53, -8.0], ["Ni", 2.73, -10.84, -8.11], ["Ni", 5.44, -8.15, -8.12], ["Ni", -0.06, -16.26, -5.31], ["Ni", 2.69, -13.52, -5.4], ["Ni", 5.44, -10.87, -5.44], ["Ni", -0.07, -18.95, -2.62], ["Ni", 2.65, -16.24, -2.63], ["Ni", 5.43, -13.53, -2.68], ["Ni", 8.11, -10.83, -2.73], ["Ni", 5.41, -16.25, 0.0], ["Ni", 8.11, -13.54, -0.01], ["Ni", -5.41, -13.51, -8.03], ["Ni", -2.68, -10.81, -8.05], ["Ni", -2.71, -13.51, -5.3], ["Ni", 0.05, -10.79, -5.41], ["Ni", 2.81, -8.11, -5.45], ["Ni", -2.73, -16.22, -2.63], ["Ni", 0.05, -13.5, -2.72], ["Ni", 2.77, -10.82, -2.71], ["Ni", 5.42, -8.08, -2.72], ["Ni", 0.03, -16.2, 0.01], ["Ni", 2.74, -13.5, 0.02], ["Ni", 5.44, -10.77, -0.01], ["Ni", 5.49, -13.5, 2.65], ["Ni", 8.14, -10.78, 2.66], ["Ni", -5.33, -10.8, -5.34], ["Ni", -2.6, -8.05, -5.43], ["Ni", -5.41, -13.48, -2.62], ["Ni", -2.63, -10.74, -2.69], ["Ni", 0.19, -8.09, -2.79], ["Ni", 2.79, -5.33, -2.75], ["Ni", -2.63, -13.46, -0.08], ["Ni", 0.09, -10.81, -0.02], ["Ni", 2.78, -8.04, -0.04], ["Ni", -0.03, -13.49, 2.72], ["Ni", 2.74, -10.75, 2.68], ["Ni", 5.43, -8.06, 2.66], ["Ni", 5.38, -10.79, 5.42], ["Ni", -8.15, -10.88, -2.56], ["Ni", -5.36, -8.09, -2.7], ["Ni", -5.44, -10.81, 0.05], ["Ni", 0.04, -5.39, -0.01], ["Ni", -2.78, -10.88, 2.75], ["Ni", 0.05, -8.13, 2.67], ["Ni", 2.69, -5.42, 2.71], ["Ni", -2.86, -13.57, 5.51], ["Ni", -0.12, -10.86, 5.47], ["Ni", 2.63, -8.15, 5.46], ["Ni", 8.12, -8.11, -10.8]]}, "run_times": ["relaxations with the learned potential PET-MAD, and not DFT, 4 runs (207 atoms): 50 to 90 s each on 4 vCPUs (AMD EPYC).", "PBEsol test for moments, in VASP, 4 runs (207 atoms): 949 to 1,670 s each on 32 vCPUs (AMD EPYC, Intel Xeon).", "PBEsol relaxation, in VASP, 5 runs (207 atoms): 783 to 3,725 s each on 32 vCPUs (AMD EPYC, Intel Xeon).", "r²SCAN single point with optical matrix elements, in VASP, 6 runs (207 atoms): 1,593 to 3,301 s each on 32 vCPUs (AMD EPYC, Intel Xeon).", "PBEsol single point with optical matrix elements, in VASP, 6 runs (207 atoms): 1,306 to 2,102 s each on 32 vCPUs (AMD EPYC, Intel Xeon).", "LDA single point with optical matrix elements, in VASP, 6 runs (207 atoms): 1,118 to 2,445 s each on 32 vCPUs (AMD EPYC, Intel Xeon)."]}